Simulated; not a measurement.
{"property": "core-level binding energies and their shifts (XPS)", "surface": "fluorinated anatase TiO₂(101), with 5.2 terminal F and 5.2 bridging F per nm²", "species": "HfCl4 (hafnium tetrachloride), adsorbed whole. Its Hf is bonded to 1 F of the surface.", "structure_from": "r²SCAN+rVV10 in our DFT code relaxed it, after a search with a learned potential. It's the lowest structure found in which the adsorbate stays whole, and its reactions, which may lead lower, weren't searched for. In that functional it lies at -0.55 eV from the clean slab and the free adsorbate.", "series": ["Core levels after adsorption of compounds of Hf on fluorinated anatase TiO₂(101), with 5.2 terminal F and 5.2 bridging F per nm², changing the ligands", "Core levels after adsorption of the compounds MCl4 on fluorinated anatase TiO₂(101), with 5.2 terminal F and 5.2 bridging F per nm², changing the central atom M", "Core levels after adsorption of HfCl4 on fluorinated crystalline oxides, changing the oxide"], "slab": "The slab was cut from the bulk crystal, with 4 corrugated layers, of which the lowest is held. Some of the top layer's O were each exchanged for two F, at places that were sought with the learned potential PET-MAD and ranked in r²SCAN+rVV10. Its back has the same ending, which is held too. Here its cell has 24 F, 48 Ti, 84 O, Hf and 4 Cl in all, on 1.16 nm², which makes 0.86 of the added species per nm².", "definition": "A binding energy is the energy that takes one electron out of that atom's core shell, with the other electrons relaxed and the nuclei held, as in the main line of an X-ray photoelectron spectrum (XPS). It counts from the clean face's vacuum level, with the substrate's own lines held where they are on the clean face, as spectra are aligned in practice. A measured spectrum counts from the sample's Fermi level, and so lies several eV lower, so it's the distances between the lines here, the substrate's included, that compare with one. A shift is this line less the other, so that a positive one is a higher binding energy. Its initial-state part is the change in the depth of the shell's Kohn–Sham level without a hole, and its final-state part is the rest, which is negative where the hole is better screened. Satellites, multiplets and vibrations are left out.", "method": "Plane-wave PAW DFT in VASP 6.6.1, in r²SCAN, HSE06 and PBEsol, all on that one structure, with a cutoff of 450 eV, real-space projectors, Gaussian smearing of 0.05 eV, the Γ point, and the Coulomb kernel cut off across the vacuum. The PAW files are F, Ti_sv, O, Hf_sv_GW and Cl_GW. Each energy is the difference of two self-consistent total energies, with and without the hole (ΔSCF). The hole is spherical and has no spin, and the rest of the core is frozen. The runs have no spin. The electron leaves the slab. Our own classical correction turns the thin slab, with a hole in every cell, into a thick solid with one hole. It treats the hole as a charge in a layered dielectric (after Komsa and Pasquarello, Phys. Rev. Lett. 110, 095505, 2013), whose permittivity is the slab's own answer to a field in r²SCAN. With a hole the bands' fillings are held, with few or no empty bands, so VASP's warnings of too few bands and of their order are expected. The energy is minimised until a step gains under 3 meV, or for at most 16 steps (twice, if those still gain over 30), in PBEsol from the ground state's orbitals, and then in each other functional from the last one's. That aims at the state which grows out of the ground state, though where the hole pulls an empty level down, electrons can drift into it. Charges are Bader's, from critic2, and count the hole's own. They're only a rough guide to a shift, since a hole makes its atom's basin swell, and the border between two atoms of one element moves easily. So a species' gain of Bader electrons overstates what the hole draws from the slab, most of all where its atom is bonded to the surface. A bond here is a distance within about 0.4 Å of the sum of two covalent radii.", "scale": "The calculation gives only differences, so each functional is made to match one measured line of each element, which no shift depends on: Hf 4f7/2 at 14.2 eV from the Fermi level in hafnium (as given by the X-Ray Data Booklet), with HSE06 made to match r²SCAN on HfCl4 gas instead; Cl 2p3/2 at 207.39 eV in HCl gas (as given by Beach, 1985); F 1s at 694.31 eV in HF gas (as given by Beach, 1985); O 1s at 539.9 eV in H2O gas (as given by Ozaki et al., 2016); Ti 2p3/2 at 453.8 eV from the Fermi level in titanium (as given by the X-Ray Data Booklet), with HSE06 made to match r²SCAN on TiCl4 gas instead. ", "known_errors": "Our lab check was on OH, water and small molecules on oxides, half of them on TiO₂. r²SCAN missed 14 measured shifts between two lines of one element in one sample by 0.30 eV on average, or 11% of their mean size (HSE06 by 0.31 eV and PBEsol by 0.29 eV), and by 1.1 at most, and had the right sign in 14 of the 14 of 0.2 eV or more. It missed 4 distances between lines of unlike elements by 0.34 eV on average, or 0.16% (HSE06 by 0.26 eV and PBEsol by 0.53 eV), and by 0.5 at most. That met our own marks. It had no case like this one, with such a species on this sort of substrate, so these values' errors may be larger. A transition metal's own line in a compound is less sure: r²SCAN missed 6 measured shifts of Ti, Cr, Fe and Co between gases by 0.45 eV on average, or 18% (HSE06 by 0.30 eV). The scale of Hf and Ti is set in a metallic crystal, and carries over to other materials less well. On such scales r²SCAN's binding energies of gases were off from measurements by -0.1 to +0.1 eV for Sn, -1.2 to -0.3 eV for Ti, -1.1 to -0.3 eV for Cr, +0.3 to +0.4 eV for Fe and +0.2 to +0.9 eV for Co (at most 0.3%), and no other element was tested. A distance between such a line and another element's has that error too, and shifts between like compounds should be surer. On the molecules by which we chose the PAW files, r²SCAN's shifts differed on average from those of all-electron PySCF, whose whole core relaxes, by 0.04 eV for Hf (2%; 3 molecules; 0.25 eV in the final-state part alone), 0.09 eV for Cl (3%; 7 molecules; 0.03 eV in the final-state part alone), 0.03 eV for F (3%; 8 molecules; 0.01 eV in the final-state part alone), 0.03 eV for O (2%; 8 molecules; 0.05 eV in the final-state part alone) and 0.09 eV for Ti (3%; 3 molecules; 0.10 eV in the final-state part alone). In tests on a few insulators and semiconductors, a line moved by 0.03 eV on average and 0.16 at most with the holes twice as far apart, at the same coverage (21 holes, in PBEsol); by 0.03 eV on average and 0.10 at most with a thicker slab (9 holes, in PBEsol); by 0.01 eV on average and 0.08 at most with a finer k-mesh (15 holes, in PBEsol); by 0.03 eV on average and 0.13 at most with a cutoff of 600 eV and exact projectors (9 holes, in r²SCAN). Between our thin slabs of one compound, the distance of the substrate's own lines from each other varies by up to about 0.4 eV (0.7 in SrTiO₃). No shift of a surface species from a free molecule was checked against measurements, and such a one also has the error of the face's vacuum level. The lines are for this coverage, and include the field of the species in the other cells. In three PBEsol tests outside metals, a quarter of the coverage moved a line by 0.14 to 0.37 eV, or 14 to 27% of the species' change to the vacuum level. A line also depends on its structure: bonds 0.02 Å shorter moved one molecule's Hf 4f by 0.22 eV.", "substrate": {"about": "Its own lines are of a hole on one atom near the clean slab's middle, which is only 8 Å under its outermost atoms, moved by their initial-state shifts to the mean of that element's atoms there.", "binding_energy_eV": {"Ti 2p3/2": {"r²SCAN": 465.16, "HSE06": 465.6, "PBEsol": 464.58}, "O 1s": {"r²SCAN": 537.34, "HSE06": 537.54, "PBEsol": 537.26}}, "electronic_permittivity_in_the_slab's_middle_in_r²SCAN": 6.1, "change_of_the_vacuum_level_from_the_clean_face's_in_r²SCAN_eV": 0.62}, "lines": [{"line": "Hf 4f7/2", "atom": "Hf1", "which_is": "Hf in HfCl4, bonded to 4 Cl, and to F of the surface", "atoms_like_it_with_itself": 1, "bond_lengths_ang": {"Cl": [2.3, 2.33, 2.33, 2.33], "surface F": [2.37]}, "height_over_the_clean_face's_outermost_heavy_atom_ang": 2.3, "binding_energy_eV": {"r²SCAN": 22.9, "HSE06": 22.95, "PBEsol": 22.45}, "shifts": [{"from": "free HfCl4's Hf bonded to 4 Cl", "eV": {"r²SCAN": -1.37, "HSE06": -1.32, "PBEsol": -1.44}, "initial-state_part_in_r²SCAN_eV": -0.38, "final-state_part_in_r²SCAN_eV": -0.99}], "in_r²SCAN": {"bader_charge_without_and_with_the_hole_e": [2.37, 2.39], "species'_gain_of_bader_electrons_with_the_hole": 0.08, "correction_for_the_hole's_images_already_included_eV": 4.06}}, {"line": "Cl 2p3/2", "atom": "Cl2", "which_is": "Cl in HfCl4, bonded to Hf", "atoms_like_it_with_itself": 4, "bond_lengths_ang": {"Hf": [2.33]}, "height_over_the_clean_face's_outermost_heavy_atom_ang": 2.5, "binding_energy_eV": {"r²SCAN": 204.45, "HSE06": 204.51, "PBEsol": 204.41}, "shifts": [{"from": "free HfCl4's Cl bonded to Hf", "eV": {"r²SCAN": -1.68, "HSE06": -1.64, "PBEsol": -1.73}, "initial-state_part_in_r²SCAN_eV": -0.7, "final-state_part_in_r²SCAN_eV": -0.98}], "in_r²SCAN": {"bader_charge_without_and_with_the_hole_e": [-0.59, 0.12], "species'_gain_of_bader_electrons_with_the_hole": 0.06, "range_of_the_like_atoms'_initial-state_shifts_from_this_one_eV": [-0.06, 0.14], "correction_for_the_hole's_images_already_included_eV": 4.04}}, {"line": "F 1s", "atom": "F3", "which_is": "surface F bonded to Ti, and to Hf of the species", "atoms_like_it_with_itself": 1, "bond_lengths_ang": {"Ti": [1.82], "species Hf": [2.37]}, "height_over_the_clean_face's_outermost_heavy_atom_ang": 0.0, "binding_energy_eV": {"r²SCAN": 691.46, "HSE06": 691.54, "PBEsol": 691.28}, "in_r²SCAN": {"bader_charge_without_and_with_the_hole_e": [-0.67, -0.01], "correction_for_the_hole's_images_already_included_eV": 3.64}}], "agreement_of_the_functionals": {"shifts_whose_sign_they_agree_on": 2, "shifts_whose_sign_they_disagree_on": 0, "their_mean_span": "0.10 eV, or 7% of the shifts' mean size"}, "clean_face's_top_atoms'_binding_energies_in_r²SCAN_eV": ["F bonded to Ti, 0.0 Å deep: 691.17", "F bonded to 2 Ti, 1.1 Å deep: 691.94"], "structure": {"about": "In Å, with z along the outward normal. The atoms with lines are numbered, and the rest of the species and the slab's nearest atoms follow.", "cell_ang": [[11.325, 0.0, 0.0], [0.0, 10.247, 0.0], [0.0, 0.0, 30.0]], "atoms": ["Hf1 0.00 0.00 0.00", "Cl2 -0.01 -2.32 0.21", "F3 0.00 -0.73 -2.26", "Cl 0.00 0.62 2.21", "Cl -1.94 1.06 -0.74", "Cl 1.94 1.06 -0.73", "Ti 0.00 -0.37 -4.04", "F 0.00 1.52 -3.40", "O 1.90 -0.68 -4.23", "O -1.89 -0.68 -4.23", "O 0.00 -2.17 -4.77", "F 3.86 -0.91 -2.27", "F -3.85 -0.91 -2.27", "F -3.81 1.48 -3.37", "F 3.81 1.48 -3.37", "F -1.87 4.30 -2.25", "F 1.88 4.30 -2.25"]}, "run_times": ["the ground state of a slab in VASP, in PBEsol and then r²SCAN and then HSE06, with its answer to a field (161 atoms): 6,076 s on 16 vCPUs (AMD EPYC).", "a core hole of a slab in VASP, in PBEsol and then r²SCAN and then HSE06, 3 runs (161 atoms): 3,033 to 4,467 s each on 16 vCPUs (AMD EPYC, Intel Xeon)."]}